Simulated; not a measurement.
{"series": "infrared bands: dissociative adsorption, as the site's atoms change (reaction: Si₂H₆(g) → Si₂H₅* + H*; crystal: Si; face: (001)-2×1; cover of the other sites: none; site: the two atoms of one dimer)", "what_changes": "the site's atoms", "about": "These values are gathered from the members' own records, and the series may have further members that aren't given here. A pair of members is compared in the methods that have both. The methods disagree on it if two put it in opposite orders, each by more than any stated margin, and it's otherwise too close to tell if one is within that margin. Signs are counted likewise. A percentage is null where the mean size is within the margin. Agreement between methods doesn't show that they're right.", "quantities": [{"quantity": "the harmonic wavenumber of the mean M–H stretch of MH₂, after the step, in cm⁻¹", "methods_and_checks": ["Plane-wave PAW DFT on slabs in VASP 6.6.1, with each method's force constants at its own minimum, for the atoms around the named group alone. In the quantity's name, M stands for an added group's central atom, A for one of the face's own atoms other than C, N, O or a chalcogen, and Hal for a halogen. A mean is over r²SCAN+rVV10's modes of that motion, by our code's assignment, whatever their phase or intensity, so neither it nor a highest mode need be where a member's band peaks. The other methods' modes are matched to those. Anharmonicity, which these values lack, lowers a stretch of H by about 4%, or more if it's hydrogen-bonded. Against 31 measured bands of groups on semiconductors, r²SCAN+rVV10's wavenumbers (with anharmonicity for stretches of H, and otherwise harmonic) are a median 0.6% off, or 12 cm⁻¹, with 12 too high. 30 are within 6%, and the worst is 7% off. Of 23 differences of 20 cm⁻¹ or more between like bands, 23 have the right sign, and their median error is 30%. That passed our marks, which were a median of 2.5%, nine in ten within 6%, four signs in five, and differences to 50%."], "members": [{"member": "at the two atoms of one dimer (bare Si and bare C)", "note": "Here it's the mean Si–H stretch of SiH₂ on C and Si.", "r²SCAN+rVV10": 2179.0, "rev-vdW-DF2": 2108.0, "PBEsol": 2110.0}, {"member": "at the two atoms of one dimer (bare Si and bare Ge)", "note": "Here it mixes the Si–H stretch of SiH₂ on Si (50%) and the Si–H stretch of SiH₂ on Ge and Si (50%).", "r²SCAN+rVV10": 2199.0, "rev-vdW-DF2": 2127.0, "PBEsol": 2122.0}, {"member": "at the two atoms of one dimer (bare Si and bare Si)", "note": "Here it mixes the Si–H stretch of SiH₂ on two Si (50%) and the Si–H stretch of SiH₂ on Si (50%).", "r²SCAN+rVV10": 2196.0, "rev-vdW-DF2": 2123.0, "PBEsol": 2119.0}], "agreement": {"margin": 10.0, "all methods": {"on_each_member's_sign": {"agree": 3, "disagree": 0}, "on_each_pair's_order": {"agree": 1, "disagree": 0, "too_close_to_tell": 2}}, "rev-vdW-DF2 against r²SCAN+rVV10": {"on_each_member's_sign": {"agree": 3, "disagree": 0}, "on_each_pair's_order": {"agree": 2, "disagree": 0, "too_close_to_tell": 1}, "mean_difference": -72.0, "mean_absolute_difference_as_percent_of_the_mean_size": 3.3, "mean_absolute_difference_in_changes_between_members_as_percent_of_their_mean_size": 10.0}, "PBEsol against r²SCAN+rVV10": {"on_each_member's_sign": {"agree": 3, "disagree": 0}, "on_each_pair's_order": {"agree": 1, "disagree": 0, "too_close_to_tell": 2}, "mean_difference": -74.3, "mean_absolute_difference_as_percent_of_the_mean_size": 3.4, "mean_absolute_difference_in_changes_between_members_as_percent_of_their_mean_size": 40.0}}}, {"quantity": "the harmonic wavenumber of the mean A–H stretch of AH, after the step, in cm⁻¹", "methods_and_checks": ["Plane-wave PAW DFT on slabs in VASP 6.6.1, with each method's force constants at its own minimum, for the atoms around the named group alone. In the quantity's name, M stands for an added group's central atom, A for one of the face's own atoms other than C, N, O or a chalcogen, and Hal for a halogen. A mean is over r²SCAN+rVV10's modes of that motion, by our code's assignment, whatever their phase or intensity, so neither it nor a highest mode need be where a member's band peaks. The other methods' modes are matched to those. Anharmonicity, which these values lack, lowers a stretch of H by about 4%, or more if it's hydrogen-bonded. Against 31 measured bands of groups on semiconductors, r²SCAN+rVV10's wavenumbers (with anharmonicity for stretches of H, and otherwise harmonic) are a median 0.6% off, or 12 cm⁻¹, with 12 too high. 30 are within 6%, and the worst is 7% off. Of 23 differences of 20 cm⁻¹ or more between like bands, 23 have the right sign, and their median error is 30%. That passed our marks, which were a median of 2.5%, nine in ten within 6%, four signs in five, and differences to 50%."], "members": [{"member": "at the two atoms of one dimer (bare Si and bare C)", "note": "Here it's the mean Si–H stretch of SiH on C and two Si.", "r²SCAN+rVV10": 2157.0, "rev-vdW-DF2": 2077.0, "PBEsol": 2076.0}, {"member": "at the two atoms of one dimer (bare Si and bare Ge)", "note": "Here it's the mean Si–H stretch of SiH on Ge and two Si.", "r²SCAN+rVV10": 2156.0, "rev-vdW-DF2": 2076.0, "PBEsol": 2089.0}, {"member": "at the two atoms of one dimer (bare Si and bare Si)", "note": "Here it's the mean Si–H stretch of SiH on three Si.", "r²SCAN+rVV10": 2152.0, "rev-vdW-DF2": 2073.0, "PBEsol": 2086.0}], "agreement": {"margin": 10.0, "all methods": {"on_each_member's_sign": {"agree": 3, "disagree": 0}, "on_each_pair's_order": {"agree": 0, "disagree": 0, "too_close_to_tell": 3}}, "rev-vdW-DF2 against r²SCAN+rVV10": {"on_each_member's_sign": {"agree": 3, "disagree": 0}, "on_each_pair's_order": {"agree": 0, "disagree": 0, "too_close_to_tell": 3}, "mean_difference": -79.7, "mean_absolute_difference_as_percent_of_the_mean_size": 3.7, "mean_absolute_difference_in_changes_between_members_as_percent_of_their_mean_size": null}, "PBEsol against r²SCAN+rVV10": {"on_each_member's_sign": {"agree": 3, "disagree": 0}, "on_each_pair's_order": {"agree": 0, "disagree": 0, "too_close_to_tell": 3}, "mean_difference": -71.3, "mean_absolute_difference_as_percent_of_the_mean_size": 3.3, "mean_absolute_difference_in_changes_between_members_as_percent_of_their_mean_size": null}}}, {"quantity": "the harmonic wavenumber of the mean scissor of MH₂, after the step, in cm⁻¹", "methods_and_checks": ["Plane-wave PAW DFT on slabs in VASP 6.6.1, with each method's force constants at its own minimum, for the atoms around the named group alone. In the quantity's name, M stands for an added group's central atom, A for one of the face's own atoms other than C, N, O or a chalcogen, and Hal for a halogen. A mean is over r²SCAN+rVV10's modes of that motion, by our code's assignment, whatever their phase or intensity, so neither it nor a highest mode need be where a member's band peaks. The other methods' modes are matched to those. Anharmonicity, which these values lack, lowers a stretch of H by about 4%, or more if it's hydrogen-bonded. Against 31 measured bands of groups on semiconductors, r²SCAN+rVV10's wavenumbers (with anharmonicity for stretches of H, and otherwise harmonic) are a median 0.6% off, or 12 cm⁻¹, with 12 too high. 30 are within 6%, and the worst is 7% off. Of 23 differences of 20 cm⁻¹ or more between like bands, 23 have the right sign, and their median error is 30%. That passed our marks, which were a median of 2.5%, nine in ten within 6%, four signs in five, and differences to 50%."], "members": [{"member": "at the two atoms of one dimer (bare Si and bare C)", "note": "Here it's the mean scissor of SiH₂ on C and Si.", "r²SCAN+rVV10": 909.0, "rev-vdW-DF2": 876.0, "PBEsol": 847.0}, {"member": "at the two atoms of one dimer (bare Si and bare Ge)", "note": "Here it mixes the scissor of SiH₂ on Ge and Si (51%) and the scissor of SiH₂ on Si (49%).", "r²SCAN+rVV10": 904.0, "rev-vdW-DF2": 873.0, "PBEsol": 852.0}, {"member": "at the two atoms of one dimer (bare Si and bare Si)", "note": "Here it mixes the scissor of SiH₂ on two Si (51%) and the scissor of SiH₂ on Si (49%).", "r²SCAN+rVV10": 904.0, "rev-vdW-DF2": 873.0, "PBEsol": 853.0}], "agreement": {"margin": 10.0, "all methods": {"on_each_member's_sign": {"agree": 3, "disagree": 0}, "on_each_pair's_order": {"agree": 0, "disagree": 0, "too_close_to_tell": 3}}, "rev-vdW-DF2 against r²SCAN+rVV10": {"on_each_member's_sign": {"agree": 3, "disagree": 0}, "on_each_pair's_order": {"agree": 0, "disagree": 0, "too_close_to_tell": 3}, "mean_difference": -31.7, "mean_absolute_difference_as_percent_of_the_mean_size": 3.5, "mean_absolute_difference_in_changes_between_members_as_percent_of_their_mean_size": null}, "PBEsol against r²SCAN+rVV10": {"on_each_member's_sign": {"agree": 3, "disagree": 0}, "on_each_pair's_order": {"agree": 0, "disagree": 0, "too_close_to_tell": 3}, "mean_difference": -55.0, "mean_absolute_difference_as_percent_of_the_mean_size": 6.1, "mean_absolute_difference_in_changes_between_members_as_percent_of_their_mean_size": null}}}]}